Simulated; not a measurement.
{"formula": "NbPt3", "space_group": "P2_1/m", "property": "relaxed structure and ground state", "method": {"name": "r²SCAN+D4", "program": "dft", "in_general": "The crystal is relaxed with density functional theory in a plane-wave PAW code, using r²SCAN+D4, with spin. That is r²SCAN, a meta-GGA functional, with the D4 correction for dispersion forces. DFT starts from a learned potential's guess (PET-MAD or PET-OMat) where that lies near the starting structure, and from the starting structure too where the guess goes far. A few collinear magnetic orders are tried wherever a moment survives, and the relaxation keeps the starting symmetry unless such an order lowers it. All this is at 0 K, for perfectly ordered crystals, without zero-point energy, spin–orbit coupling or a Hubbard U. D4 adds an attraction between pairs of atoms, whose strength goes by their elements, their numbers of neighbours and their estimated charges, and a term for triples. For many elements the pairs' strength can change abruptly with the number of neighbours, which put steps of up to 40 meV per atom in the energies of their measured crystals as we scaled the cells. Such steps turned up with Be, Na, Mg, K, Ca, Cr, Mn, Fe, Co, Ni, Rb, Sr, Tc, Ru, Pd, In, Sn, Cs, Ba, Eu, Re, Os, Tl and Pb, though seldom with some of them. Smaller ones, of up to about 7 meV per atom, also turned up with some of the other elements, most often Mo and W."}, "structure": {"cell": {"a": 4.886, "b": 5.555, "c": 9.321, "beta": 100.69}, "sites": [["Nb", "2e", 0.1198, 0.25, 0.3779], ["Nb", "2e", 0.2872, 0.25, 0.8726], ["Pt", "2e", 0.7075, 0.25, 0.1282], ["Pt", "2e", 0.8915, 0.25, 0.6246], ["Pt", "4f", 0.2084, 0.0015, 0.1226], ["Pt", "4f", 0.381, 0.501, 0.6259]], "relaxed_in": "r²SCAN+D4", "starting_structure": "a calculated one from the Materials Project", "before_relaxation": {"space_group": "P2_1/m", "cell": {"a": 4.908, "b": 5.582, "c": 9.37, "beta": 100.65}, "sites": [["Nb", "2e", 0.1201, 0.25, 0.3779], ["Nb", "2e", 0.2867, 0.25, 0.8724], ["Pt", "2e", 0.7069, 0.25, 0.1278], ["Pt", "2e", 0.8907, 0.25, 0.6246], ["Pt", "4f", 0.2083, 0.0016, 0.1228], ["Pt", "4f", 0.3809, 0.5009, 0.6259]]}}, "values": {"volume_Å3_per_atom": 15.54, "density_g_per_cm3": 18.12, "formation_energy_eV_per_atom": -0.726, "band_gap_eV": 0.0, "magnetic_order": "none"}, "notes_on_the_results": {"notes": ["Relaxed NbPt₃: space group P2_1/m, 16 atoms in the primitive cell, 15.54 Å³ per atom, 18.12 g/cm³", "Neighbours: Nb1 has 12 Pt at 2.74 to 2.85 Å [anticuboctahedron]. Nb2 has 12 Pt at 2.72 to 2.84 Å [cuboctahedron]. Pt1 has 4 Nb (3 at 2.78 and 1 at 2.84 Å) and 8 Pt (2 at 2.78, 2 at 2.79 and 4 at 2.82 Å) [cuboctahedron]. Pt2 has 4 Nb (1 at 2.72, 1 at 2.74 and 2 at 2.78 Å) and 8 Pt (2 at 2.77, 2 at 2.83 and 4 at 2.86 Å) [anticuboctahedron]. Pt3 has 8 Pt at 2.76 to 2.86 Å and 4 Nb (2 at 2.80, 1 at 2.83 and 1 at 2.85 Å) [cuboctahedron]. Pt4 has 8 Pt at 2.77 to 2.86 Å and 4 Nb (2 at 2.80 and 2 at 2.81 Å) [anticuboctahedron]. The shortest Nb–Nb distance is 3.91 Å.", "Formation energy: −0.726 eV per atom, from bcc Nb (space group Im-3m) and fcc Pt (space group Fm-3m).", "Magnetism: no moments. No lower state came from starting with parallel or opposed spins.", "Band gap (r²SCAN+D4): none, so it is a metal. The density of states at the Fermi level, averaged over about 0.1 eV, is 0.40 per eV per atom."]}, "run_times": {"this_calculation": ["r²SCAN+D4 single point, 2 runs (16 atoms): 14 s (140 k-points, light settings) and 19 s (36 k-points, spin-polarised) on 4 vCPUs (AMD EPYC).", "r²SCAN+D4 single point, 10 runs: from 7 s (16 atoms, 168 k-points, light settings) to 40 s (32 atoms, 84 k-points, spin-polarised, light settings) on 16 vCPUs (AMD EPYC), summing to 3.0 min.", "r²SCAN+D4 relaxation (16 atoms, 168 k-points, 5 steps): 13 s on 16 vCPUs (AMD EPYC).", "r²SCAN+D4 single point with band energies (16 atoms, 192 k-points, bands at 261 k-points): 20 s on 16 vCPUs (AMD EPYC).", "Together these used 60 vCPU-minutes."]}}